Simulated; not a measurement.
{"formula": "Bi2O3", "space_group": "P4_2/nmc", "property": "spin–orbit splittings at the band edges", "method": {"name": "r²SCAN with spin–orbit coupling", "program": "dft", "known_error": "In our tests on 11 semiconductors with no atom heavier than tellurium, r²SCAN's split-off energies were typically 5% under the measured ones (in Carrier and Wei, arXiv:cond-mat/0403409), while its gaps are usually too narrow, and its spin splittings have had only one test against measurement (Sakano et al., arXiv:1205.3005)."}, "notes": ["The bands, and so the gap, were made self-consistent with spin–orbit coupling, with no atom moved.", "The crystal has an inversion, which with time reversal keeps every level twofold, so no band's spins are split.", "Coordinates of k are in the reciprocal axes of the conventional cell.", "The remaining notes are on the crystal's structure and ground state.", "A measured crystal that otherwise matches it is reported with a distortion to a lower symmetry, which the calculated one lacks.", "The gap in r²SCAN is typically 20 to 30% too narrow, by our tests.", "With spin–orbit coupling a gap in r²SCAN is usually too narrow, so it needn't be nearer the real one than the gap without."], "structure": {"origin_choice": 2, "cell": {"a": 7.762, "c": 5.665}, "sites": [["Bi", "8g", 0.25, 0.0047, 0.0062], ["O", "4d", 0.25, 0.25, 0.3517], ["O", "8f", 0.5499, 0.4501, 0.25]], "relaxed_in": "r²SCAN", "starting_structure": "a calculated one from the Open Quantum Materials Database"}, "values": {"r²SCAN_gap_without_the_coupling_eV": 1.81, "r²SCAN_gap_with_the_coupling_eV": 1.71, "valence_top_at": "near k = (0.42, 0.42, 0)", "conduction_bottom_at": "Γ", "valence_spin_splitting_meV": 0, "valence_spin_splitting_coefficient_α_eV_Å": 0, "conduction_spin_splitting_meV": 0, "conduction_spin_splitting_coefficient_α_eV_Å": 0}, "measured": ["Measured on Bi2O3 (α, P21/c): band gap 2.84 eV (powder).", "Measured on Bi2O3 (P21/c): band gap 2.8 eV (approximate).", "Measured on Bi2O3 (α, monoclinic, P21/c): band gap 2.85 eV."], "ground_state": {"method": "r²SCAN", "program": "dft", "energy_above_hull_meV_per_atom": 13, "magnetic_order": "none"}, "notes_on_the_results": {"notes": ["Without the coupling, neither edge is a threefold level that lies clear of the other bands, so no split-off energy is given.", "The remaining notes are on the crystal's structure and ground state.", "The crystal lies 13 meV per atom above another structure of this formula, a measured one (COD 1526458) in space group P2_1/c."]}, "run_times": {"this_property": ["r²SCAN+SOC single point with band energies (20 atoms, 36 k-points, with a search for the band edges over many further k-points): 13 s on 16 vCPUs (AMD EPYC)."]}}